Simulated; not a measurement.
{"material": "amorphous Mo₅₂Zr₃₆Co₁₂", "nominal_atomic_percent": {"Co": 12.0, "Mo": 52.0, "Zr": 36.0}, "how_its_cells_were_made": "The learned potential PET-OMat-S 1.0 cooled 6 melts of about 100 atoms (starting temperature 2000 to 2300 K) at 16 to 18 K/ps, with its pressure corrected to DFT's, to 45% of their starting temperature, and then to 300 K in a few ps. VASP, in r²SCAN at one k-point, with collinear spin from a ferromagnetic start, then relaxed each glass's atoms and volume at 0 K. So fast a quench leaves more disorder than a real glass has, and the composition may really crystallise or unmix.", "cell": "Number 6 of 6. One cell's values scatter about the glass's.", "atoms_in_the_cell": {"Co": 12, "Mo": 52, "Zr": 36}, "structure": {"method": "A learned potential's quench, relaxed in r²SCAN by VASP.", "cubic_cell_side_angstrom": 12.113, "positions_angstrom": {"Co": [[6.9, 4.47, 8.56], [3.88, 9.13, 3.23], [1.43, 1.1, 5.31], [6.98, 0.77, 5.22], [5.7, 6.25, 11.87], [6.18, 11.97, 3.28], [2.26, 11.0, 4.84], [1.1, 11.49, 9.78], [11.24, 8.26, 5.93], [11.13, 6.84, 9.64], [6.42, 8.29, 4.12], [8.87, 3.16, 9.4]], "Mo": [[9.57, 7.61, 7.65], [9.11, 7.75, 4.76], [2.61, 7.12, 2.78], [7.84, 5.83, 0.88], [11.57, 1.76, 9.7], [3.51, 2.65, 1.76], [6.92, 1.37, 9.96], [12.08, 0.11, 0.08], [7.51, 5.99, 6.57], [4.54, 7.08, 5.06], [4.95, 10.14, 8.36], [5.7, 4.17, 1.28], [10.62, 8.82, 2.76], [7.0, 8.7, 6.53], [2.89, 2.91, 4.29], [8.11, 11.13, 10.47], [5.53, 10.6, 11.17], [0.13, 7.11, 4.01], [8.2, 3.43, 1.66], [9.6, 5.15, 8.2], [3.07, 5.57, 7.76], [1.91, 8.57, 5.08], [9.75, 8.88, 9.97], [10.78, 11.31, 9.99], [9.82, 5.44, 5.51], [4.19, 2.61, 11.37], [9.25, 3.24, 4.23], [2.33, 5.66, 5.19], [5.65, 6.96, 7.83], [4.2, 4.99, 3.29], [10.83, 2.74, 1.95], [0.34, 5.24, 0.1], [10.41, 10.05, 0.4], [8.09, 10.78, 1.26], [11.13, 1.26, 4.38], [4.55, 0.28, 9.85], [10.73, 11.72, 2.31], [5.41, 7.07, 2.1], [1.32, 4.53, 2.42], [2.84, 9.84, 9.99], [8.18, 8.06, 2.35], [9.29, 0.91, 8.6], [0.7, 7.41, 1.19], [9.31, 0.63, 5.93], [5.86, 9.98, 2.09], [7.18, 9.11, 9.1], [4.79, 5.24, 9.81], [6.93, 3.65, 11.11], [0.62, 9.54, 11.36], [2.07, 1.47, 9.6], [2.52, 4.06, 10.15], [4.76, 7.77, 10.17]], "Zr": [[0.01, 4.45, 9.4], [4.85, 10.21, 5.34], [7.9, 6.34, 9.97], [1.73, 7.06, 10.18], [1.96, 3.07, 7.14], [11.97, 0.27, 7.35], [3.58, 8.73, 0.47], [3.17, 8.23, 7.48], [8.46, 0.97, 2.82], [10.3, 5.63, 2.56], [5.91, 2.53, 3.64], [10.72, 3.01, 7.0], [7.2, 5.46, 3.8], [2.83, 11.98, 0.04], [4.42, 1.13, 5.97], [2.63, 11.36, 7.45], [4.96, 4.36, 6.12], [9.35, 1.15, 11.9], [9.94, 4.18, 11.52], [3.2, 5.41, 0.43], [0.27, 6.29, 7.06], [6.82, 11.82, 7.56], [3.79, 12.04, 3.0], [0.09, 3.94, 4.62], [7.63, 2.87, 6.74], [4.88, 2.73, 8.63], [0.93, 2.68, 0.01], [11.65, 10.54, 4.97], [1.2, 9.95, 2.33], [6.09, 0.99, 0.66], [7.14, 8.51, 11.96], [9.5, 10.27, 7.42], [1.11, 1.16, 2.64], [0.21, 9.24, 8.28], [10.27, 7.24, 0.01], [8.13, 10.4, 4.39]]}}, "density": {"method": "The volume that VASP's r²SCAN gave after the learned potential's quench.", "known_error": "Against 31 measured amorphous metals it was 3% high on average, and its root-mean-square error in a change was 9%.", "g_per_cm3": 8.39}}